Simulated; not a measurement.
{"formula": "Sr2Ga2O5", "space_group": "Pbca", "property": "band gap under pressure", "method": {"name": "r²SCAN, from cells of slightly less and more volume with the shape and atoms relaxed, at 0 K", "program": "dft", "known_error": "In our tests of r²SCAN on nine mostly stiff crystals without moments, the gap's dE/d ln V was on average 1.0 eV from the measured one and its dE/dP 7 meV per GPa, though a soft crystal's error per GPa can be many times that."}, "notes": ["The remaining notes are on the crystal's structure and ground state.", "The measured crystal that matches it was made under high pressure, and may be only metastable at normal pressure.", "The gap in r²SCAN is typically 20 to 30% too narrow, by our tests."], "structure": {"cell": {"a": 9.647, "b": 10.71, "c": 9.982}, "sites": [["Sr", "8c", 0.0061, 0.2489, 0.0056], ["Sr", "8c", 0.2487, 0.2275, 0.2458], ["Ga", "8c", 0.0378, 0.0303, 0.7361], ["Ga", "8c", 0.2329, 0.5046, 0.9659], ["O", "8c", 0.0106, 0.6925, 0.7334], ["O", "8c", 0.0903, 0.0617, 0.3588], ["O", "8c", 0.1086, 0.5606, 0.3808], ["O", "8c", 0.1927, 0.068, 0.628], ["O", "8c", 0.2434, 0.6742, 0.9869]], "relaxed_in": "r²SCAN", "starting_structure": "a measured one from the Crystallography Open Database"}, "values": {"gap_slope_with_pressure_meV_per_GPa": 33.0, "gap_slope_with_log_volume_eV": -2.57, "least_direct_gap_slope_with_log_volume_eV": -2.57, "hydrostatic_bulk_modulus_GPa": 78.0}, "ground_state": {"method": "r²SCAN", "program": "dft", "energy_above_hull_meV_per_atom": 0, "band_gap_eV": 3.75, "magnetic_order": "none"}, "notes_on_the_results": {"notes": ["With 2% less and more volume (steps of 0.02 in ln V), and the shape and atoms relaxed, the pressure changes by +1.53 and −1.59 GPa, which is a bulk modulus of 78.0 GPa. Each 1% of volume changes a by 0.42%, b by 0.43% and c by 0.15%.", "The r²SCAN gap changes by +53 meV when squeezed and by −50 meV when stretched, so dE/d ln V is −2.57 eV and dE/dP is 33.0 meV per GPa.", "The gap stays direct, so the least direct gap has nearly the same slope."]}, "run_times": {"this_property": ["r²SCAN relaxation in a fixed cell, 8 runs (72 atoms, 36 k-points): from 45 s (2 steps) to 3.8 min (5 steps) on 16 vCPUs, summing to 13 min.", "r²SCAN single point with band energies, 3 runs (72 atoms, 3×3×3 k-mesh, bands at 64 k-points): 89 s to 1.9 min each on 16 vCPUs (AMD EPYC), summing to 5.0 min.", "Together these used 4.7 vCPU-hours."]}}